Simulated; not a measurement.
{"formula": "NiIr", "space_group": "R-3m", "property": "plasma frequency and Fermi velocity", "method": {"name": "r²SCAN", "program": "The DFT code and BoltzTraP2 26.3.1", "known_error": "In our tests on 28 metals, its plasma frequencies missed the measured ones by 13% in the median and were mostly too high, most of all in the magnets Fe and FeSn, at 1.7 and 2.6 times the measured."}, "notes": ["BoltzTraP2 interpolated the bands from 1500 irreducible k-points. The sums over the Fermi surface are at 300 K, without spin–orbit coupling. The plasma frequency is Drude's, unscreened. All electrons are taken to have one mean free path λ, which isn't calculated. Correlations that make electrons heavier are left out.", "These are the figures of the magnetic order that is given, and can change much with that order.", "The remaining notes are on the crystal's structure and ground state.", "r²SCAN can give a metal moments that are too large, or that the real one lacks, and can choose the wrong order."], "values": {"plasma_frequency_eV": 6.3, "rms_fermi_velocity_1e5_m_per_s": 4.31, "resistivity_times_mean_free_path_1e-16_ohm_m2": 5.94, "lowest_plasma_frequency_eV": 5.22, "highest_plasma_frequency_eV": 6.77, "resistivity_times_mean_free_path_along_best_axis_1e-16_ohm_m2": 5.26, "resistivity_times_mean_free_path_along_worst_axis_1e-16_ohm_m2": 8.02}, "structure": {"cell": {"a": 2.655, "c": 24.994}, "sites": [["Ni", "6c", 0, 0, 0.128], ["Ir", "6c", 0, 0, 0.3784]], "relaxed_in": "r²SCAN", "starting_structure": "a calculated one from the Alexandria database"}, "ground_state": {"method": "r²SCAN", "program": "dft", "energy_above_hull_meV_per_atom": 90, "magnetic_order": "antiferromagnetic"}, "notes_on_the_results": {"notes": ["The plasma frequency is 6.77 eV in the ab plane and 5.22 along c, with a root mean square of 6.30. On their own k-mesh, these sums have 1.04 states per eV and atom at the Fermi level.", "The resistivity times λ is 5.26 × 10⁻¹⁶ Ω m² in the ab plane and 8.02 along c, with a harmonic mean of 5.94.", "The remaining notes are on the crystal's structure and ground state.", "The crystal lies 90 meV per atom above another structure of this formula, one from Alexandria in space group I4_1/amd."]}, "run_times": {"this_property": ["r²SCAN single point with band energies, 10 runs (8 atoms, 2,700 k-points, spin-polarised): from 25 s (bands at 80 k-points) to 71 s (bands at 500 k-points) on 16 vCPUs (Intel Xeon), summing to 7.7 min.", "BoltzTraP2, band interpolation and Boltzmann transport, 4 runs (8 atoms, 26 bands): from 10 s (80 irreducible k-points) to 31 s (1,500 irreducible k-points) on 4 vCPUs (AMD EPYC), summing to 66 s.", "Together these used 2.1 vCPU-hours."]}}